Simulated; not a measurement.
{"formula": "RbKUS4", "space_group": "Cmcm", "property": "refractive index and optical absorption", "method": {"name": "r²SCAN with spin–orbit coupling, by independent particles, with the shift that would give HSE06's gap without the coupling, and without excitons, local fields or phonons", "program": "dft", "known_error": "In our tests it missed 15 measured gaps of compounds of Tl, Pb or Bi by 0.4 eV on average, mostly too low, and eight refractive indices were 4% too high."}, "notes": ["Each transition is smeared by 0.1 eV, which limits how well an onset is placed.", "The remaining notes are on the crystal's structure and ground state.", "The ground state's two gaps alone don't show whether spin–orbit coupling has inverted the bands.", "With spin–orbit coupling a gap in r²SCAN+rVV10 is usually too narrow, unless the bands are inverted, so it needn't be nearer the real one than the gap without."], "caution": "Some of these results are doubtful; see the notes after them.", "values": {"refractive_index_at_long_wavelengths": 2.62, "electronic_permittivity": 6.87, "refractive_index_at_589_nm": 2.66, "refractive_index_at_589_nm_by_polarisation": {"along a": 2.6, "along b": 2.83, "along c": 2.57}, "birefringence_at_long_wavelengths": 0.306, "birefringence_at_589_nm": 0.26, "abbe_number": null, "onset_of_direct_absorption_at_1_per_μm_eV": 1.18, "onset_above_band_gap_eV": 0.18, "onset_of_direct_absorption_at_10_per_μm_eV": 1.39, "direct_absorption_at_589_nm_per_μm": 11, "efficiency_of_an_ideal_solar_cell_0.5_μm_thick_by_direct_absorption_percent": 27.4}, "structure": {"cell": {"a": 7.28, "b": 16.03, "c": 7.28}, "sites": [["Rb", "4c", 0, 0.1038, 0.25], ["K", "4c", 0, 0.3921, 0.25], ["U", "4c", 0, 0.7485, 0.25], ["S", "4c", 0, 0.5957, 0.25], ["S", "4c", 0, 0.9006, 0.25], ["S", "8d", 0.25, 0.25, 0]], "relaxed_in": "r²SCAN+rVV10", "starting_structure": "a calculated one from the Alexandria database"}, "ground_state": {"method": "r²SCAN+rVV10", "program": "dft", "energy_above_hull_meV_per_atom": 55, "magnetic_order": "none"}, "notes_on_the_results": {"notes": ["Every transition is moved up by 0.70 eV, which without the coupling would make the least direct gap 1.35 eV, as in HSE06. The coupling narrows r²SCAN's least direct gap by 0.35 eV, to 0.29 eV, which the shift makes 1.00 eV. It narrows r²SCAN's band gap by 0.35 eV, and the same change turns the 1.35 eV in HSE06 into 1.00 eV.", "Some polarisation reaches 1 per μm at 1.16 eV, and at 1.36 eV all of them do, a spread of 0.20 eV. By axis, it is first reached at 1.16 eV along a, 1.36 eV along b and 1.16 eV along c.", "Up to 8 eV, the mean ε₂, smoothed by 0.1 eV, has peaks of 7.1 at 1.6 eV, 4.3 at 2.3 eV and 6.9 at 5.8 eV.", "Light of 589 nm lies above the direct gap, so the index there is the real part of a complex one, which we haven't tested and which can change fast with the wavelength. The mean index rises by 0.0992 from 656 to 486 nm, for an Abbe number of 16.8, which doesn't count, since the crystal absorbs at or near those wavelengths.", "Sunlight (AM1.5G) offers 48.5 mA/cm² above the band gap of 1.00 eV, of which a film 500 nm thick on a mirror, with no reflection at its front, absorbs 42.3. With only the radiative loss of a perfect absorber with that gap, a film's efficiency would be 27.4%. That is as uncertain as the absorption near the edge.", "Without the coupling, by the same functional and shift, absorption would reach 1 per μm at 1.44 eV, which is 0.09 eV above its band gap of 1.35 eV; the spread between polarisations would be 0.33 eV; at 589 nm the absorption would be 19 per μm and the index 2.01; a film's efficiency would be 30.7%.", "With an empty 5f shell, the real absorption can begin far under HSE06's gap. UO₃'s begins about 1 eV under it (Wei et al., Chem. Sci. 16, 6744, 2025), and uranyl salts absorb from 2.5 eV (Skrodzki et al., Sci. Rep. 8, 11629, 2018), though our HSE06 gives UO₂F₂ a gap of 5.0 eV. The shift exceeds the unshifted direct gap with the coupling, so the strength of the absorption near the edge is uncertain. r²SCAN misplaces the f levels of uranium, so the transitions from or to them are unreliable.", "The remaining notes are on the crystal's structure and ground state.", "At its size, the gap in r²SCAN+rVV10 is typically 20 to 40% too narrow, by our tests, and can be under half the real one."]}, "run_times": {"this_property": ["r²SCAN single point, 2 runs (14 atoms): 25 s (36 k-points) and 36 s (90 k-points) on 4 vCPUs (Intel Xeon).", "r²SCAN single point with band energies (14 atoms, 75 k-points, bands at 58 k-points): 10 s on 16 vCPUs (Intel Xeon).", "r²SCAN single point with band energies (14 atoms, 75 k-points, bands at 8 k-points): 31 s on 4 vCPUs (Intel Xeon).", "HSE06 single point with band energies (14 atoms, 36 k-points, bands at 4 k-points): 3.2 min on 16 vCPUs (AMD EPYC).", "r²SCAN+SOC single point with band energies (14 atoms, 36 k-points, with a search for the band edges over many further k-points): 10 s on 16 vCPUs (AMD EPYC).", "r²SCAN+SOC ground state and band symmetries (14 atoms, 4×4×4 k-mesh): 49 s on 16 vCPUs (AMD EPYC).", "r²SCAN+SOC single point with independent-particle optics (14 atoms, 162 k-points, 1,296-point k-mesh for the optics, 198 empty bands): 75 min on 32 vCPUs (Intel Xeon).", "r²SCAN single point with independent-particle optics (14 atoms, 162 k-points, 1,296-point k-mesh for the optics, 155 bands): 48 s on 16 vCPUs (AMD EPYC).", "r²SCAN single point with independent-particle optics (14 atoms, 90 k-points, 155 bands, k·p interpolation between the k-points): 2.4 min on 4 vCPUs (Intel Xeon).", "Together these used 41 vCPU-hours."]}}